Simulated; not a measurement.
{"formula": "Fe3Co2", "space_group": "I4/mmm", "property": "magnetic moments under pressure", "method": {"name": "r²SCAN, from cells of slightly less and more volume with the shape and atoms relaxed, at 0 K", "program": "dft", "known_error": "In our tests of r²SCAN on three strongly magnetic metals, the net moment's fall with pressure was within 12% of the measured one in two of them, but three times too small in YFe₂, and in 29 crystals whose d ln m/d ln V was 1 or more, another meta-GGA found no magnetic order in half, and typically differed by a factor of two in the rest."}, "notes": ["The remaining notes are on the crystal's structure and ground state.", "r²SCAN puts the magnetic metals Cr, Fe and Co too low in energy beside many of their compounds, so one that has been made can seem unstable, most of all where that element is among its competing phases.", "r²SCAN can give a metal moments that are too large, or that the real one lacks, and can choose the wrong order."], "values": {"log_moment_slope_with_log_volume": 0.36, "hydrostatic_bulk_modulus_GPa": 198}, "structure": {"cell": {"a": 2.835, "c": 14.321}, "sites": [["Fe", "2a", 0, 0, 0], ["Fe", "4e", 0, 0, 0.1976], ["Co", "4e", 0, 0, 0.4009]], "relaxed_in": "r²SCAN", "starting_structure": "a calculated one from the Alexandria database"}, "ground_state": {"method": "r²SCAN", "program": "dft", "energy_above_hull_meV_per_atom": 3, "magnetic_order": "ferromagnetic"}, "notes_on_the_results": {"notes": ["With 2% less and more volume (steps of 0.02 in ln V), and the shape and atoms relaxed, in the same magnetic order, the pressure changes by +4.14 and −3.79 GPa, which is a bulk modulus of 198 GPa. Each 1% of volume changes a by 0.33% and c by 0.35%.", "The integral of the spin density's size, which is 2.75 μB per atom, changes by −0.74% when squeezed and by +0.71% when stretched, so d ln m/d ln V is 0.36. The net moment changes by −0.061 and +0.054 μB per formula unit."]}, "run_times": {"this_property": ["r²SCAN relaxation in a fixed cell, 5 runs (5 atoms, 1,600 k-points, spin-polarised): from 10 s (1 step) to 23 s (3 steps) on 16 vCPUs (Intel Xeon), summing to 82 s."]}}